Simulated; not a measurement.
{"formula": "Ac2AuP2O", "space_group": "C2/m", "property": "electric field gradients and quadrupole couplings", "method": {"name": "r²SCAN", "program": "dft", "known_error": "These runs use's own PAW data, which differ from the ground state's."}, "notes": ["The gradients are for atoms at rest. Vzz is the tensor's principal value of largest size. A coupling is the size of eQVzz/h, for the isotope's tabulated quadrupole moment Q (Stone, IAEA, INDC(NDS)-0833, 2021). A site's number counts its element's sites in the structure's order.", "Spin–orbit coupling is left out, which can move the gradients at and beside Au. In our tests it moved some heavy elements' by next to nothing, and Bi's in Bi₂Se₃ by over half.", "We haven't compared a gradient at Ac1 and Ac2 with measurement, so the known error doesn't cover it.", "The remaining notes are on the crystal's structure and ground state.", "The ground state's two gaps alone don't show whether spin–orbit coupling has inverted the bands."], "caution": "Some of these results are doubtful; see the notes after them.", "values": {"sites": {"Ac1": {"Vzz_1e21_V_per_m2": 21.0, "asymmetry": 0.15}, "Ac2": {"Vzz_1e21_V_per_m2": -25.7, "asymmetry": 0.15}, "Au": {"Vzz_1e21_V_per_m2": 55.3, "asymmetry": 0.45, "Vzz_axis": "at 88° to its shortest bond (to P)", "isotope": "197Au", "quadrupole_coupling_size_MHz": 732, "highest_NQR_line_MHz": 378}, "P1": {"Vzz_1e21_V_per_m2": -5.27, "asymmetry": 0.97}, "P2": {"Vzz_1e21_V_per_m2": 9.87, "asymmetry": 0.71}, "O": {"Vzz_1e21_V_per_m2": 0.33, "asymmetry": 0.04, "isotope": "17O", "quadrupole_coupling_size_MHz": 0.204, "highest_NQR_line_MHz": 0.061}}}, "structure": {"cell": {"a": 15.914, "b": 4.369, "c": 10.399, "beta": 129.97}, "sites": [["Ac", "4i", 0.1296, 0, 0.4501], ["Ac", "4i", 0.1732, 0, 0.1121], ["Au", "4i", 0.4118, 0, 0.2035], ["P", "4i", 0.1434, 0, 0.7674], ["P", "4i", 0.4577, 0, 0.8627], ["O", "4i", 0.2752, 0, 0.4218]], "relaxed_in": "r²SCAN", "starting_structure": "a guess, made by putting other elements into another crystal's structure, and relaxing or resizing it with learned potentials"}, "ground_state": {"method": "r²SCAN", "program": "dft", "energy_above_hull_meV_per_atom": 0, "magnetic_order": "none"}, "notes_on_the_results": {"notes": ["By Löwdin's projections in the DFT code, Au's d orbitals hold 9.57 electrons, and dxy + dx²−y² − (dxz + dyz)/2 − dz² is −0.05, with z along the axis of Vzz. These counts move charge from anions to cations, so they compare only between sites with like neighbours, and to about 0.03 electron. A positive imbalance makes Vzz more positive, but uneven p orbitals, which aren't counted, often outweigh it.", "The gradient at Au is less sure than the known error says. Those of linear gold(I) were 11 to 38% too small, and those of square-planar gold(III) up to 1.9 mm/s off, most of all where the measured one is near zero.", "Where the asymmetry is near 1, Vzz's sign and axis say little.", "The remaining notes are on the crystal's structure and ground state.", "In r²SCAN, a gap as narrow as this crystal's is often half the real one, or less."]}, "run_times": {"this_property": ["r²SCAN single point with electric field gradients (12 atoms, 135 k-points): 20 s on 4 vCPUs (Intel Xeon).", "r²SCAN single point (12 atoms, 135 k-points): 50 s on 4 vCPUs (Intel Xeon).", "Together these used 4.7 vCPU-minutes."]}}